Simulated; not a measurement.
{"fragment": "Si", "formula": "Si", "covered_by": "Si*, 16 in the cell, or 15.3 a nm²", "face": "δ-Ni₂Si(100)", "about": "Part of a network of reactions for the thermal atomic layer deposition of Ni2Si on itself. The slab was cut from the crystal at rev-vdW-DF2's lattice (a = 5.016, b = 3.715, c = 7.040 Å), and is 6.9 Å thick, with its lowest 44% of atoms held and Ni outermost. In rev-vdW-DF2 it had the lowest surface energy, by only 1 to 3%, of 57 endings of 9 low-index faces that aren't polar, each in its smallest cell, at chemical potentials midway between those of the film's equilibria with its two neighbouring solids. In rev-vdW-DF2's tests of this slab with Cl, CO and an adatom, a finer k-mesh than the energies' moved an energy of adsorption by up to 0.007 eV (0.5%), a wider cell (where the site was the same) by 0.009 eV (0.7%), and more held layers by 0.07 eV (5.0%), where the percentages are of those energies' mean size. The film is taken to be this form of the crystal, though it may grow in another, or be amorphous.", "method": "Plane-wave PAW DFT in our DFT code. rev-vdW-DF2 made the structures and vibrations, from starts that learned potentials proposed, and r²SCAN+rVV10, optB88-vdW and RPBE are single points on those structures. optB88-vdW is close kin to rev-vdW-DF2, so their agreement shows little. RPBE has no dispersion, so it binds large fragments too weakly, to the slab and to each other. A star marks what is adsorbed. Energies are electronic, with no zero-point energy unless they say so. PET-MAD ran with D3 dispersion. The slab is Ni48Si24, with its lowest 32 atoms held, in a cell of 1.05 nm² by 22.5 Å, with a dipole correction. Its k-mesh is 2×2 shifted for structures and 3×3 for energies, which are extrapolated from a Gaussian smearing of 0.2 eV. Each energy had a search for lower electronic states. rev-vdW-DF2's also tested for a magnet, and the other methods have spin only where it found one. In a bond or a structure the slab's atoms are marked (s) and the layer's (l), and z is from the slab's highest atom under the layer alone. Atoms count as bonded within 1.22 times the sum of their covalent radii plus 0.1 Å, and hollows of different stacking aren't told apart. Wavenumbers are with the slab held still, so by the reduced mass the stretch of a bond to one of its atoms is too low, by up to about half where that atom is much the lighter. The layer is held still too, so the stretch of a heavy atom's bond to one of its light atoms can be several times too low. The layer serves as the surface. Its atoms stay near their places in the lowest arrangement found in which all touch the slab, and none of the slab's moves by over about 1.8 Å. Each energy is taken against that layer alone. Whatever the equation names is added to the whole layer. Whether such a layer would form, or last at a process's temperature, isn't tested here.", "the_layer_alone_in_rev-vdW-DF2": {"copies_by_their_bonds": {"Si to 3 Ni and 2 Si": 5, "Si to 1 Ni": 4, "Si to 2 Ni": 3, "Si to 2 Ni and 1 Si": 2, "Si to 3 Ni and 3 Si": 1, "Si to 3 Ni": 1}, "contacts_of_bonding_length_between_copies": {"Si–Si": 23}}, "known_errors": ["Against 9 binding energies of H, O and small molecules on Ru, Rh and Ir, derived from measurements, the mean absolute error was 0.33 eV (29% of the mean size) in rev-vdW-DF2, 0.49 (43%) in r²SCAN+rVV10, 0.33 (29%) in optB88-vdW and 0.29 (25%) in RPBE. In rev-vdW-DF2, all of them were too strong. RPBE's error is mostly that of NH₃ and two alkanes, which it binds too weakly or not at all. In rev-vdW-DF2, 7 differences between them of over 0.2 eV (0.61 on average) were 25% off, and 100% had the right sign. So rev-vdW-DF2 missed our pass mark (0.2 eV and 25%, with differences under 50% off and 85% right in sign). Trends between faces are barely tested. No measured case had a halogen, a precursor or a large ligand, or was on Mo or a compound.", "No measured case had B, Si, P, a bare cluster or a C–C scission, and the error in an energy of formation grows with each atom.", "That check is of clean faces. Among spectators only two values were checked, water's binding among O on Ru and CO's barrier to burning among O on Rh (with 0.44 of a layer, against the measured 0.5), and the mean absolute error was 0.18 eV (20% of the mean size) in rev-vdW-DF2, 0.33 (37%) in r²SCAN+rVV10, 0.18 (21%) in optB88-vdW and 0.27 (30%) in RPBE. These are too few for a pass.", "A lower arrangement may exist. A fragment that is no step's reactant has seldom had such a start.", "Of 161 random states and tops on covered faces, a search twice as long from another seed found one lower by over 0.1 eV for 29 (18%), by 1.12 eV at most, and only a higher one for 25. It found one for 1 of the 2 that had none.", "In 14 random cases with no spin in the narrower cells, VASP's r²SCAN+rVV10 gave the saddles' heights over their two ends within 0.008 eV of this program's on average (1.0% of their mean size), and 0.04 eV at worst."], "search": "The learned potential PET-MAD relaxed 32 starts. Another learned potential relaxed the lowest again, with more starts. DFT relaxed 5 of the proposed structures.", "reaction": "SiH4(g) → Si* + 2 H2(g)", "its_energy_eV": {"covered": {"rev-vdW-DF2": 0.15, "r²SCAN+rVV10": 0.13, "optB88-vdW": 0.25, "RPBE": 0.35, "range": "0.22 eV, 100% of their mean size (0.12 eV without RPBE)", "signs": "agree"}, "clean": {"rev-vdW-DF2": -0.67, "r²SCAN+rVV10": -0.56, "optB88-vdW": -0.53, "RPBE": -0.51}}, "rise_from_the_clean_face_eV": {"rev-vdW-DF2": 0.82, "r²SCAN+rVV10": 0.69, "optB88-vdW": 0.78, "RPBE": 0.86, "range": "0.17 eV, 22% of their mean size (0.13 eV without RPBE)", "signs": "agree"}, "in_rev-vdW-DF2": {"bonded": "Si to 4 Si", "bonded_on_the_clean_face": "Si to 4 Ni and 1 Si", "bonds_to_the_slab_Å": {"Si1–Si(l)": [2.39, 2.42, 2.49, 2.49]}, "bader_charge_e": 0.09, "work_function_eV": {"the_layer_alone": 4.84, "with_it": 4.67}, "wavenumbers_cm-1": "244 245 294", "structure_Å": "Si1 0.00 0.00 2.82; Si(l) 0.90 0.95 0.83; Si(l) -0.37 2.44 2.48; Si(l) -1.34 -1.42 1.39; Si(l) 2.46 -0.24 2.48"}, "notes_on_the_results": {"doubts": ["Si* on the clean face moves an atom of the slab by 0.76 Å, so it doesn't simply lie on the face as that was cut."]}, "run_times": ["a search for a fragment's layers with the learned potential PET-MAD (97 atoms): 3,870 s on 16 vCPUs (AMD EPYC).", "anneals by molecular dynamics, and relaxations with a learned potential, and not DFT (88 atoms): 92 s on one shared H100.", "relaxations with a learned potential, and not DFT, 2 runs (88 to 89 atoms): 1 to 7 s each on one shared H100.", "rev-vdW-DF2 relaxation of a slab in our DFT code, 10 runs (88 to 89 atoms): 44 to 273 s each on 16 vCPUs (AMD EPYC, Intel Xeon).", "rev-vdW-DF2 single point on a slab in our DFT code, with a search for lower electronic states, 3 runs (88 to 89 atoms): 33 to 1,238 s each on 16 vCPUs (AMD EPYC, Intel Xeon).", "a search for a fragment's poses with the learned potential PET-MAD (89 atoms): 103 s on 16 vCPUs (Intel Xeon).", "r²SCAN+rVV10 single point on a slab in our DFT code, with a search for lower electronic states, 2 runs (88 to 89 atoms): 183 to 250 s each on 16 vCPUs (AMD EPYC, Intel Xeon).", "optB88-vdW single point on a slab in our DFT code, with a search for lower electronic states, 2 runs (88 to 89 atoms): 51 to 71 s each on 16 vCPUs (AMD EPYC).", "RPBE single point on a slab in our DFT code, with a search for lower electronic states, 2 runs (88 to 89 atoms): 34 to 36 s each on 16 vCPUs (AMD EPYC).", "rev-vdW-DF2 force constants of an adsorbate by finite differences in our DFT code (89 atoms): 87 s on 16 vCPUs (AMD EPYC)."]}